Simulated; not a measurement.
{"material": "Rh on GaAs(001)", "family": "semiconductors under one contact", "design": {"semiconductor": "GaAs", "face": "(001)", "contact": "Rh"}, "name": "Rh on GaAs(001)", "semiconductor": "GaAs", "semiconductor_face": "(001)", "contact": "Rh", "contact_structure": "fcc", "contact_space_group": "Fm-3m", "spin": "none, so any magnetic order is left out", "terminating_element": null, "segregated_element": null, "method": "Periodic cells of alternating semiconductor and contact, each with two interfaces and its own orientation of the contact, which takes the strain. The learned potential PET-MAD chose each cell's endings and arrangement. Our DFT code then relaxed all but the semiconductor's middle in r²SCAN (PAW, 480 eV). A barrier joins r²SCAN's Fermi level to the bulk's HSE06 band edges through the electrostatic potential in that middle, with spin–orbit coupling in the valence edge. It and the interface energy are means of the cell's two interfaces. The interface energy is against the bulk semiconductor and the strained contact, whose strain energy is the learned potential's, at the chemical potentials given, and against the pure element for any added atoms. A relaxation has settled once its forces are under 0.12 eV/Å and the next step promises under 0.03 eV, or once they are under 0.35 eV/Å and two steps have gained under 0.03 eV.", "check_against_measurements": {"summary": "The calculated electron barriers were compared with 84 published values, for cleanly laid metals and a few silicides on 16 semiconductors, and their difference between two semiconductors under one contact was 0.42 eV off (root mean square), or 0.38 eV without two partly finished cases. Diamond, SiC, GaN and ZnO were then set aside, as their barriers had been 0.6 to 1.2 eV off in separate checks of changing the contact, and on the other eleven it was 0.30 eV off, against 0.58 eV for predicting none, with barriers that were 0.16 eV too low on average, and nearly 0.4 eV on ZnS, ZnTe and CdTe. The difference between two contacts on one III–V crystal was worse than predicting none, and so was that between two nitrides or other such compounds on Si or Ge. On Ge, counting a later comparison, six of the seven contacts that were calculated under 0.35 eV measure 0.49 to 0.60. The ordered alloys, InAs, GaSb, AlSb, AlP, BP, BAs, BeTe, CdSe, the polar faces of CdS, compound contacts on any of these but Si and Ge, hole barriers, interface energies and the effect of changing the face are unchecked.", "properties": {"electron barrier": {"bar": "missed, with an error in a change of 0.42 eV, against a bar of 0.40 and 1.50 for predicting no change, once two partly finished cases are counted", "least_change_taken_as_resolved": "0.45 eV"}}, "failed": {"a barrier's change between two contacts on one III–V crystal": "an error in a change of 0.22 eV, against a bar of 0.40 and 0.17 for predicting no change", "a barrier's change between two nitrides or other such compounds on Si or Ge": "an error in a change of 0.36 eV, against a bar of 0.40 and 0.26 for predicting no change"}}, "notes": ["arsenic's chemical potential is against its layers as r²SCAN relaxed them, which lie much further apart than in grey arsenic", "every interface is clean and at 0 K; the search lets the outer 3 to 4 Å of each crystal mix, which for a reactive metal can take up most or all of the contact, as that may be only 11 Å thick", "the search is short and can miss the lowest arrangement, and the barriers have no image lowering or band bending", "VASP supplied the band edges' small steps from the k-mesh to the true extrema, and the spin–orbit shift", "the k-mesh is shifted to leave out the zone's centre, so states at a band's very edge aren't sampled; a negative barrier means that the Fermi level lies in the band, and its size is rough"], "caution": "Some of these results are doubtful; see the notes after them.", "electron_barrier_eV": 0.69, "hole_barrier_eV": 0.54, "hse06_band_gap_eV": 1.23, "interface_energy_J_per_m2": 0.18, "values_are": "means over the cells", "cells_without_a_result": 0, "barrier_standard_error_eV": 0.09, "barrier_standard_error_is": "from the difference between a cell's two interfaces", "chemical_potentials_against_the_elements_eV": {"Ga": -0.45, "As": -0.45, "Rh": 0.0}, "cells": [{"contact_face": "(110)", "contact_strains_percent": [5.5, -0.5], "area_angstrom2": 64.3, "formula": "As37Ga32Rh60", "electron_barrier_eV": 0.68, "hole_barrier_eV": 0.55, "interface_energy_J_per_m2": -0.0, "k_mesh": [4, 4, 1], "largest_force_eV_per_angstrom": 0.104, "relaxation_settled": true, "thickest_mixed_layer_angstrom": 4.5, "contact_atoms": 60, "contact_atoms_over_3.6_angstrom_from_the_semiconductors": 22, "structure_from_the_learned_potential": {"lattice_angstrom": [[8.019, 0.0, 0.0], [0.0, 8.019, 0.0], [0.069, -3.425, 36.362]], "species": ["Rh", "Rh", "Rh", "Rh", "Rh", "Rh", "As", "Rh", "Rh", "Rh", "Rh", "As", "As", "Rh", "As", "Rh", "Ga", "Rh", "Rh", "Rh", "Ga", "Ga", "Ga", "Rh", "Rh", "Rh", "Rh", "As", "As", "As", "As", "Ga", "Ga", "Ga", "Ga", "As", "As", "As", "As", "Ga", "Ga", "Ga", "Ga", "As", "As", "As", "As", "Ga", "Ga", "Ga", "Ga", "As", "As", "As", "As", "Ga", "Ga", "Ga", "Ga", "As", "As", "As", "As", "Ga", "Ga", "Ga", "Ga", "As", "As", "As", "As", "Ga", "Ga", "Ga", "Ga", "As", "As", "As", "As", "Ga", "Ga", "Ga", "Ga", "Rh", "As", "As", "As", "Rh", "As", "Rh", "Rh", "Rh", "Rh", "Rh", "Rh", "Rh", "Rh", "Rh", "As", "Rh", "Rh", "Rh", "Rh", "Rh", "Rh", "Rh", "Rh", "Rh", "Rh", "Rh", "Rh", "Rh", "Rh", "Rh", "Rh", "Rh", "Rh", "Rh", "Rh", "Rh", "Rh", "Rh", "Rh", "Rh", "Rh", "Rh", "Rh", "Rh", "Rh"], "cartesian_positions_angstrom": [[1.644, 5.432, -14.754], [5.646, 5.271, -14.721], [1.625, 8.059, -14.686], [5.66, 2.704, -14.593], [1.528, 2.697, -14.51], [5.673, 8.015, -14.429], [7.745, 0.846, -13.494], [3.574, 1.435, -13.333], [3.39, 6.776, -13.314], [3.758, 4.133, -13.114], [7.906, 6.471, -12.891], [1.277, 4.362, -12.675], [5.52, 6.229, -12.557], [7.557, 2.835, -12.262], [5.21, 2.526, -12.017], [6.203, 0.325, -11.315], [3.054, 0.19, -11.29], [2.274, 2.674, -11.114], [2.065, 5.887, -11.019], [6.407, 5.313, -10.593], [4.042, 4.5, -10.501], [0.08, 7.033, -10.302], [0.123, 1.701, -10.191], [4.557, 2.027, -9.692], [4.291, 6.866, -9.529], [0.472, 4.055, -9.357], [1.909, 0.288, -9.019], [6.069, 3.79, -8.754], [5.984, 0.294, -8.758], [2.381, 2.672, -8.614], [2.225, 5.834, -8.578], [0.177, 0.109, -7.278], [3.728, 7.965, -7.228], [4.099, 3.95, -7.062], [0.002, 4.045, -6.984], [4.008, 6.01, -5.68], [4.032, 1.916, -5.671], [7.997, 6.124, -5.717], [8.011, 2.0, -5.668], [6.015, 2.005, -4.253], [6.015, 6.015, -4.253], [2.005, 2.005, -4.253], [2.005, 6.015, -4.253], [6.015, 4.01, -2.835], [6.015, 0.0, -2.835], [2.005, 4.01, -2.835], [2.005, 0.0, -2.835], [0.0, 0.0, -1.418], [0.0, 4.01, -1.418], [4.01, 0.0, -1.418], [4.01, 4.01, -1.418], [0.0, 2.005, 0.0], [0.0, 6.015, 0.0], [4.01, 2.005, 0.0], [4.01, 6.015, 0.0], [2.005, 6.015, 1.418], [2.005, 2.005, 1.418], [6.015, 6.015, 1.418], [6.015, 2.005, 1.418], [2.005, 0.0, 2.835], [2.005, 4.01, 2.835], [6.015, 0.0, 2.835], [6.015, 4.01, 2.835], [4.01, 4.01, 4.253], [4.01, 0.0, 4.253], [8.019, 4.01, 4.253], [8.019, 0.0, 4.253], [3.974, 6.013, 5.662], [4.003, 2.005, 5.702], [8.023, 6.006, 5.682], [8.056, 2.01, 5.671], [5.978, 6.077, 7.038], [6.055, 2.032, 7.058], [2.005, 5.978, 7.13], [1.998, 1.971, 7.162], [5.953, 4.072, 8.461], [6.114, 0.041, 8.47], [2.005, 7.953, 8.562], [1.927, 3.98, 8.578], [4.107, 8.008, 9.861], [0.004, 7.748, 10.078], [4.12, 3.884, 10.064], [7.672, 4.416, 10.113], [1.843, 3.962, 11.091], [5.677, 1.969, 11.469], [1.806, 1.611, 11.52], [5.473, 6.347, 11.478], [7.919, 6.101, 11.939], [2.467, 6.163, 12.028], [3.763, 0.322, 12.263], [7.679, 0.759, 12.314], [7.458, 3.434, 12.448], [4.256, 4.492, 12.504], [5.819, 7.132, 13.696], [1.64, 2.018, 13.827], [5.601, 1.918, 13.814], [1.678, 4.626, 13.796], [1.639, 7.386, 13.891], [6.028, 4.593, 14.068], [3.712, 0.583, 15.091], [7.65, 0.589, 15.136], [3.623, 3.25, 15.088], [3.66, 5.941, 15.102], [7.786, 5.962, 15.14], [7.736, 3.207, 15.221], [1.695, 4.59, 16.453], [5.672, 4.59, 16.478], [1.714, 7.26, 16.516], [5.691, 7.274, 16.414], [1.722, 1.877, 16.472], [5.666, 1.908, 16.464], [7.701, 5.93, 17.764], [3.705, 5.932, 17.755], [7.726, 0.585, 17.78], [3.711, 0.575, 17.769], [7.708, 3.263, 17.819], [3.694, 3.26, 17.734], [5.693, 7.26, 19.078], [1.679, 7.259, 19.166], [5.696, 1.942, 19.054], [1.699, 1.894, 19.062], [5.704, 4.599, 19.185], [1.708, 4.589, 19.08], [3.703, 0.57, 20.418], [7.686, 0.604, 20.448], [3.712, 3.244, 20.346], [7.692, 3.242, 20.439], [3.704, 5.917, 20.402], [7.663, 5.978, 20.418]]}, "structure_relaxed_in_r2scan": {"lattice_angstrom": [[8.019, 0.0, 0.0], [0.0, 8.019, 0.0], [0.097, -3.457, 36.386]], "species": ["Rh", "Rh", "Rh", "Rh", "Rh", "Rh", "As", "Rh", "Rh", "Rh", "Rh", "As", "As", "Rh", "As", "Rh", "Ga", "Rh", "Rh", "Rh", "Ga", "Ga", "Ga", "Rh", "Rh", "Rh", "Rh", "As", "As", "As", "As", "Ga", "Ga", "Ga", "Ga", "As", "As", "As", "As", "Ga", "Ga", "Ga", "Ga", "As", "As", "As", "As", "Ga", "Ga", "Ga", "Ga", "As", "As", "As", "As", "Ga", "Ga", "Ga", "Ga", "As", "As", "As", "As", "Ga", "Ga", "Ga", "Ga", "As", "As", "As", "As", "Ga", "Ga", "Ga", "Ga", "As", "As", "As", "As", "Ga", "Ga", "Ga", "Ga", "Rh", "As", "As", "As", "Rh", "As", "Rh", "Rh", "Rh", "Rh", "Rh", "Rh", "Rh", "Rh", "Rh", "As", "Rh", "Rh", "Rh", "Rh", "Rh", "Rh", "Rh", "Rh", "Rh", "Rh", "Rh", "Rh", "Rh", "Rh", "Rh", "Rh", "Rh", "Rh", "Rh", "Rh", "Rh", "Rh", "Rh", "Rh", "Rh", "Rh", "Rh", "Rh", "Rh", "Rh"], "cartesian_positions_angstrom": [[1.621, 5.443, -14.739], [5.612, 5.308, -14.7], [1.622, 8.06, -14.68], [5.626, 2.728, -14.57], [1.538, 2.706, -14.569], [5.637, 8.047, -14.523], [7.723, 0.809, -13.536], [3.562, 1.414, -13.368], [3.422, 6.758, -13.336], [3.777, 4.098, -13.106], [7.912, 6.451, -12.872], [1.263, 4.338, -12.692], [5.528, 6.253, -12.548], [7.544, 2.796, -12.298], [5.2, 2.45, -12.025], [6.277, 0.278, -11.276], [3.055, 0.165, -11.311], [2.248, 2.656, -11.14], [2.087, 5.862, -11.041], [6.406, 5.227, -10.646], [4.033, 4.444, -10.529], [0.085, 6.922, -10.257], [0.152, 1.685, -10.198], [4.523, 1.93, -9.733], [4.338, 6.816, -9.553], [0.464, 4.058, -9.344], [1.928, 0.239, -9.026], [6.034, 3.732, -8.772], [5.992, 0.284, -8.724], [2.38, 2.647, -8.635], [2.251, 5.791, -8.581], [0.191, 0.128, -7.276], [3.744, 8.008, -7.239], [4.111, 4.037, -7.086], [0.011, 4.057, -6.988], [4.013, 6.056, -5.658], [4.031, 1.962, -5.682], [7.997, 6.137, -5.714], [8.012, 2.007, -5.661], [6.015, 2.005, -4.253], [6.015, 6.015, -4.253], [2.005, 2.005, -4.253], [2.005, 6.015, -4.253], [6.015, 4.01, -2.835], [6.015, 0.0, -2.835], [2.005, 4.01, -2.835], [2.005, 0.0, -2.835], [0.0, 0.0, -1.418], [0.0, 4.01, -1.418], [4.01, 0.0, -1.418], [4.01, 4.01, -1.418], [0.0, 2.005, 0.0], [0.0, 6.015, 0.0], [4.01, 2.005, 0.0], [4.01, 6.015, 0.0], [2.005, 6.015, 1.418], [2.005, 2.005, 1.418], [6.015, 6.015, 1.418], [6.015, 2.005, 1.418], [2.005, 0.0, 2.835], [2.005, 4.01, 2.835], [6.015, 0.0, 2.835], [6.015, 4.01, 2.835], [4.01, 4.01, 4.253], [4.01, 0.0, 4.253], [8.019, 4.01, 4.253], [8.019, 0.0, 4.253], [3.982, 6.019, 5.652], [4.003, 2.003, 5.692], [8.025, 6.01, 5.665], [8.057, 2.008, 5.665], [5.989, 6.08, 7.034], [6.052, 2.028, 7.055], [2.004, 5.966, 7.11], [2.005, 1.966, 7.157], [5.949, 4.073, 8.444], [6.132, 0.042, 8.476], [2.009, 7.938, 8.542], [1.939, 3.98, 8.541], [4.106, 8.019, 9.855], [0.037, 7.79, 10.111], [4.096, 3.889, 10.03], [7.647, 4.423, 10.118], [1.824, 4.041, 11.049], [5.666, 1.975, 11.492], [1.795, 1.71, 11.585], [5.504, 6.359, 11.513], [7.92, 6.128, 11.93], [2.494, 6.148, 12.059], [3.749, 0.386, 12.234], [7.71, 0.787, 12.36], [7.413, 3.482, 12.44], [4.282, 4.477, 12.478], [5.782, 7.143, 13.747], [1.679, 1.933, 13.896], [5.638, 1.906, 13.858], [1.678, 4.559, 13.792], [1.633, 7.334, 13.873], [6.004, 4.605, 14.118], [3.699, 0.577, 15.126], [7.658, 0.566, 15.17], [3.642, 3.246, 15.11], [3.66, 5.912, 15.098], [7.77, 5.96, 15.153], [7.749, 3.192, 15.193], [1.702, 4.594, 16.469], [5.7, 4.586, 16.501], [1.704, 7.266, 16.506], [5.675, 7.264, 16.433], [1.704, 1.898, 16.521], [5.665, 1.9, 16.47], [7.721, 5.911, 17.805], [3.704, 5.93, 17.762], [7.711, 0.564, 17.791], [3.696, 0.582, 17.787], [7.707, 3.253, 17.819], [3.699, 3.25, 17.766], [5.702, 7.245, 19.11], [1.699, 7.255, 19.148], [5.705, 1.934, 19.091], [1.698, 1.881, 19.105], [5.686, 4.588, 19.177], [1.698, 4.58, 19.098], [3.716, 0.568, 20.445], [7.676, 0.589, 20.442], [3.683, 3.244, 20.373], [7.696, 3.228, 20.44], [3.675, 5.913, 20.399], [7.66, 5.971, 20.445]]}}, {"contact_face": "(100)", "contact_strains_percent": [-0.5, -0.5], "area_angstrom2": 64.3, "formula": "As36Ga33Rh61", "electron_barrier_eV": 0.65, "hole_barrier_eV": 0.58, "interface_energy_J_per_m2": 0.38, "rough_electron_barriers_at_the_semiconductors_upper_and_lower_faces_from_the_field_in_its_middle_eV": [0.9, 0.39], "k_mesh": [4, 4, 1], "largest_force_eV_per_angstrom": 0.06, "relaxation_settled": true, "thickest_mixed_layer_angstrom": 2.6, "contact_atoms": 61, "contact_atoms_over_3.6_angstrom_from_the_semiconductors": 27, "structure_from_the_learned_potential": {"lattice_angstrom": [[8.019, 0.0, 0.0], [0.0, 8.019, 0.0], [2.604, 2.783, 36.555]], "species": ["Rh", "Rh", "Rh", "Rh", "Rh", "Rh", "Rh", "Rh", "Rh", "As", "As", "As", "Rh", "Rh", "Rh", "Rh", "Rh", "As", "Rh", "Ga", "Rh", "Ga", "Ga", "Rh", "Ga", "Ga", "As", "As", "As", "As", "Ga", "Ga", "Ga", "Ga", "As", "As", "As", "As", "Ga", "Ga", "Ga", "Ga", "As", "As", "As", "As", "Ga", "Ga", "Ga", "Ga", "As", "As", "As", "As", "Ga", "Ga", "Ga", "Ga", "As", "As", "As", "As", "Ga", "Ga", "Ga", "Ga", "As", "As", "As", "As", "Ga", "Ga", "Ga", "Ga", "As", "As", "As", "As", "Ga", "Ga", "Rh", "Ga", "Ga", "Rh", "Rh", "Rh", "As", "Rh", "Rh", "As", "As", "Rh", "Rh", "As", "Rh", "Rh", "Rh", "Rh", "Rh", "Rh", "Rh", "Rh", "Rh", "Rh", "Rh", "Rh", "Rh", "Rh", "Rh", "Rh", "Rh", "Rh", "Rh", "Rh", "Rh", "Rh", "Rh", "Rh", "Rh", "Rh", "Rh", "Rh", "Rh", "Rh", "Rh", "Rh", "Rh", "Rh", "Rh", "Rh"], "cartesian_positions_angstrom": [[0.002, 1.37, -14.736], [5.344, 1.343, -14.687], [2.687, 1.343, -14.672], [5.359, 4.004, -14.652], [2.661, 4.001, -14.646], [5.354, 6.677, -14.548], [2.676, 6.673, -14.538], [0.003, 3.994, -14.491], [0.001, 6.753, -14.441], [4.017, 4.207, -12.652], [5.733, 0.076, -12.594], [2.298, 0.075, -12.582], [6.56, 5.29, -12.466], [1.475, 5.289, -12.463], [2.334, 2.499, -12.216], [5.699, 2.498, -12.223], [0.006, 0.825, -12.234], [0.007, 3.299, -12.071], [4.017, 6.453, -11.873], [0.004, 6.81, -11.067], [4.014, 3.803, -10.24], [5.659, 5.867, -10.061], [2.374, 5.865, -10.061], [0.007, 4.655, -9.995], [2.395, 1.823, -9.923], [5.635, 1.822, -9.929], [2.07, 7.864, -8.565], [5.957, 7.867, -8.567], [1.996, 3.837, -8.517], [6.028, 3.838, -8.519], [0.003, 8.025, -7.204], [4.013, 8.01, -7.086], [4.011, 4.034, -7.029], [-0.002, 4.07, -7.026], [4.011, 6.034, -5.654], [4.01, 1.991, -5.677], [8.02, 6.081, -5.682], [8.02, 1.987, -5.721], [6.015, 2.005, -4.253], [6.015, 6.015, -4.253], [2.005, 2.005, -4.253], [2.005, 6.015, -4.253], [6.015, 4.01, -2.835], [6.015, 0.0, -2.835], [2.005, 4.01, -2.835], [2.005, 0.0, -2.835], [0.0, 0.0, -1.418], [0.0, 4.01, -1.418], [4.01, 0.0, -1.418], [4.01, 4.01, -1.418], [0.0, 2.005, 0.0], [0.0, 6.015, 0.0], [4.01, 2.005, 0.0], [4.01, 6.015, 0.0], [2.005, 6.015, 1.418], [2.005, 2.005, 1.418], [6.015, 6.015, 1.418], [6.015, 2.005, 1.418], [2.005, 0.0, 2.835], [2.005, 4.01, 2.835], [6.015, 0.0, 2.835], [6.015, 4.01, 2.835], [4.01, 4.01, 4.253], [4.01, 0.0, 4.253], [8.019, 4.01, 4.253], [8.019, 0.0, 4.253], [4.1, 6.015, 5.67], [3.937, 1.999, 5.721], [8.137, 6.034, 5.648], [7.924, 1.99, 5.665], [6.149, 6.065, 7.042], [1.878, 1.913, 7.098], [2.135, 6.044, 7.111], [5.936, 2.039, 7.156], [1.612, 4.0, 8.374], [6.078, 4.124, 8.573], [6.2, 0.0, 8.575], [1.997, 7.972, 8.69], [4.413, 6.874, 9.862], [0.148, 6.713, 9.905], [7.924, 4.171, 10.117], [7.726, 1.692, 10.389], [2.707, 3.672, 10.467], [5.015, 4.67, 10.661], [3.272, 0.881, 10.632], [7.432, 7.822, 12.054], [5.152, 0.662, 12.137], [1.212, 5.673, 12.246], [1.251, 2.667, 12.263], [6.807, 5.246, 12.338], [1.797, 0.188, 12.344], [6.605, 2.709, 12.363], [3.916, 2.778, 12.46], [3.744, 5.406, 12.622], [5.374, 6.841, 13.868], [7.96, 4.112, 14.293], [2.626, 6.852, 14.29], [2.563, 4.13, 14.34], [5.279, 4.169, 14.332], [2.567, 1.475, 14.355], [7.943, 1.436, 14.374], [5.275, 1.47, 14.419], [7.992, 6.791, 14.461], [3.946, 0.107, 16.199], [3.969, 5.489, 16.202], [3.93, 2.816, 16.251], [1.27, 0.124, 16.261], [1.284, 5.45, 16.251], [1.261, 2.777, 16.279], [6.599, 0.105, 16.204], [6.61, 5.479, 16.226], [6.64, 2.8, 16.264], [2.61, 6.807, 18.159], [2.625, 4.118, 18.152], [2.619, 1.445, 18.148], [7.96, 6.814, 18.166], [7.965, 4.138, 18.143], [7.946, 1.446, 18.176], [5.265, 6.815, 18.133], [5.292, 4.134, 18.126], [5.271, 1.463, 18.158], [1.29, 5.492, 20.044], [1.28, 2.769, 20.055], [1.293, 0.142, 20.105], [6.611, 5.491, 20.024], [6.614, 2.776, 20.069], [6.611, 0.123, 20.048], [3.931, 5.487, 20.043], [3.945, 2.761, 20.098], [3.925, 0.137, 20.097]]}, "structure_relaxed_in_r2scan": {"lattice_angstrom": [[8.019, 0.0, 0.0], [0.0, 8.019, 0.0], [2.627, 2.727, 36.645]], "species": ["Rh", "Rh", "Rh", "Rh", "Rh", "Rh", "Rh", "Rh", "Rh", "As", "As", "As", "Rh", "Rh", "Rh", "Rh", "Rh", "As", "Rh", "Ga", "Rh", "Ga", "Ga", "Rh", "Ga", "Ga", "As", "As", "As", "As", "Ga", "Ga", "Ga", "Ga", "As", "As", "As", "As", "Ga", "Ga", "Ga", "Ga", "As", "As", "As", "As", "Ga", "Ga", "Ga", "Ga", "As", "As", "As", "As", "Ga", "Ga", "Ga", "Ga", "As", "As", "As", "As", "Ga", "Ga", "Ga", "Ga", "As", "As", "As", "As", "Ga", "Ga", "Ga", "Ga", "As", "As", "As", "As", "Ga", "Ga", "Rh", "Ga", "Ga", "Rh", "Rh", "Rh", "As", "Rh", "Rh", "As", "As", "Rh", "Rh", "As", "Rh", "Rh", "Rh", "Rh", "Rh", "Rh", "Rh", "Rh", "Rh", "Rh", "Rh", "Rh", "Rh", "Rh", "Rh", "Rh", "Rh", "Rh", "Rh", "Rh", "Rh", "Rh", "Rh", "Rh", "Rh", "Rh", "Rh", "Rh", "Rh", "Rh", "Rh", "Rh", "Rh", "Rh", "Rh", "Rh"], "cartesian_positions_angstrom": [[-0.004, 1.45, -14.798], [5.324, 1.419, -14.709], [2.687, 1.418, -14.703], [5.345, 4.055, -14.693], [2.656, 4.058, -14.692], [5.348, 6.739, -14.591], [2.658, 6.74, -14.587], [-0.005, 4.059, -14.581], [-0.009, 6.825, -14.466], [4.011, 4.216, -12.691], [5.715, 0.116, -12.655], [2.312, 0.12, -12.644], [6.496, 5.258, -12.505], [1.526, 5.266, -12.505], [2.348, 2.502, -12.168], [5.675, 2.496, -12.177], [0.004, 0.855, -12.333], [0.002, 3.325, -12.225], [4.013, 6.496, -11.927], [-0.002, 6.801, -11.257], [4.015, 3.826, -10.25], [5.669, 5.872, -10.107], [2.357, 5.871, -10.111], [0.005, 4.686, -10.126], [2.394, 1.877, -9.866], [5.637, 1.876, -9.872], [2.068, 7.857, -8.58], [5.957, 7.858, -8.579], [1.957, 3.886, -8.496], [6.069, 3.884, -8.495], [0.003, 8.007, -7.216], [4.012, 7.981, -7.084], [4.013, 4.025, -7.068], [0.002, 4.025, -6.986], [4.01, 6.01, -5.651], [4.01, 1.984, -5.687], [8.02, 6.068, -5.678], [8.02, 1.948, -5.693], [6.015, 2.005, -4.253], [6.015, 6.015, -4.253], [2.005, 2.005, -4.253], [2.005, 6.015, -4.253], [6.015, 4.01, -2.835], [6.015, 0.0, -2.835], [2.005, 4.01, -2.835], [2.005, 0.0, -2.835], [0.0, 0.0, -1.418], [0.0, 4.01, -1.418], [4.01, 0.0, -1.418], [4.01, 4.01, -1.418], [0.0, 2.005, 0.0], [0.0, 6.015, 0.0], [4.01, 2.005, 0.0], [4.01, 6.015, 0.0], [2.005, 6.015, 1.418], [2.005, 2.005, 1.418], [6.015, 6.015, 1.418], [6.015, 2.005, 1.418], [2.005, 0.0, 2.835], [2.005, 4.01, 2.835], [6.015, 0.0, 2.835], [6.015, 4.01, 2.835], [4.01, 4.01, 4.253], [4.01, 0.0, 4.253], [8.019, 4.01, 4.253], [8.019, 0.0, 4.253], [4.06, 6.004, 5.648], [3.951, 1.998, 5.723], [8.135, 6.027, 5.638], [7.917, 1.99, 5.671], [6.115, 5.976, 6.976], [1.879, 1.929, 7.101], [2.115, 6.043, 7.132], [5.947, 2.014, 7.198], [1.6, 4.005, 8.413], [6.052, 4.108, 8.567], [6.161, -0.122, 8.478], [1.951, 7.995, 8.699], [4.331, 6.916, 9.822], [0.047, 6.777, 9.876], [7.889, 4.2, 10.155], [7.892, 1.74, 10.433], [2.825, 3.604, 10.406], [5.048, 4.732, 10.689], [3.177, 0.925, 10.697], [7.404, 7.89, 12.032], [5.135, 0.68, 12.099], [1.229, 5.759, 12.2], [1.308, 2.815, 12.303], [6.845, 5.254, 12.389], [1.733, 0.246, 12.436], [6.633, 2.72, 12.366], [3.953, 2.803, 12.486], [3.712, 5.413, 12.616], [5.362, 6.814, 13.773], [7.977, 4.145, 14.311], [2.647, 6.874, 14.327], [2.587, 4.173, 14.357], [5.305, 4.174, 14.367], [2.6, 1.505, 14.373], [7.961, 1.463, 14.367], [5.296, 1.461, 14.379], [7.982, 6.816, 14.426], [3.963, 0.138, 16.223], [3.974, 5.509, 16.218], [3.946, 2.827, 16.244], [1.28, 0.14, 16.266], [1.282, 5.473, 16.271], [1.269, 2.811, 16.279], [6.614, 0.13, 16.215], [6.63, 5.501, 16.259], [6.64, 2.816, 16.262], [2.621, 6.835, 18.169], [2.631, 4.143, 18.176], [2.626, 1.468, 18.167], [7.97, 6.834, 18.188], [7.971, 4.143, 18.179], [7.951, 1.465, 18.193], [5.278, 6.834, 18.16], [5.295, 4.148, 18.151], [5.292, 1.48, 18.17], [1.29, 5.512, 20.074], [1.292, 2.792, 20.078], [1.3, 0.162, 20.131], [6.628, 5.5, 20.053], [6.63, 2.789, 20.114], [6.626, 0.14, 20.087], [3.955, 5.513, 20.069], [3.952, 2.791, 20.112], [3.943, 0.16, 20.12]]}}, {"contact_face": "(111)", "contact_strains_percent": [3.4, -0.5], "area_angstrom2": 96.5, "formula": "As54Ga49Rh106", "electron_barrier_eV": 0.71, "hole_barrier_eV": 0.51, "interface_energy_J_per_m2": 0.21, "rough_electron_barriers_at_the_semiconductors_upper_and_lower_faces_from_the_field_in_its_middle_eV": [0.9, 0.53], "k_mesh": [4, 2, 1], "largest_force_eV_per_angstrom": 0.103, "relaxation_settled": true, "thickest_mixed_layer_angstrom": 3.5, "contact_atoms": 106, "contact_atoms_over_3.6_angstrom_from_the_semiconductors": 52, "structure_from_the_learned_potential": {"lattice_angstrom": [[-8.019, 0.0, 0.0], [-4.01, -12.029, 0.0], [-1.707, 3.335, 38.459]], "species": ["Rh", "Rh", "Rh", "Rh", "Rh", "Rh", "Rh", "Rh", "Rh", "Rh", "Rh", "Rh", "Rh", "Rh", "Rh", "As", "As", "As", "Ga", "Rh", "Rh", "Rh", "Rh", "Rh", "Ga", "Rh", "Ga", "Rh", "Rh", "Rh", "Rh", "Rh", "As", "Rh", "Ga", "Rh", "Ga", "As", "Ga", "Rh", "Rh", "Rh", "As", "Rh", "As", "As", "As", "As", "As", "As", "Ga", "Ga", "Ga", "Ga", "Ga", "Ga", "As", "As", "As", "As", "As", "As", "Ga", "Ga", "Ga", "Ga", "Ga", "Ga", "As", "As", "As", "As", "As", "As", "Ga", "Ga", "Ga", "Ga", "Ga", "Ga", "As", "As", "As", "As", "As", "As", "Ga", "Ga", "Ga", "Ga", "Ga", "Ga", "As", "As", "As", "As", "As", "As", "Ga", "Ga", "Ga", "Ga", "Ga", "Ga", "As", "As", "As", "As", "As", "As", "Ga", "Ga", "Ga", "Ga", "Ga", "Ga", "As", "As", "As", "As", "As", "As", "Rh", "Ga", "Ga", "Ga", "Ga", "Ga", "Ga", "As", "As", "Rh", "Rh", "As", "Rh", "Rh", "Rh", "Rh", "Rh", "Rh", "Rh", "Ga", "Rh", "Rh", "Rh", "Rh", "As", "As", "As", "Rh", "Rh", "Rh", "Rh", "Rh", "Rh", "Rh", "Rh", "Rh", "Rh", "Rh", "Rh", "Rh", "Rh", "Rh", "Rh", "Rh", "Rh", "Rh", "Rh", "Rh", "Rh", "Rh", "Rh", "Rh", "Rh", "Rh", "Rh", "Rh", "Rh", "Rh", "Rh", "Rh", "Rh", "Rh", "Rh", "Rh", "Rh", "Rh", "Rh", "Rh", "Rh", "Rh", "Rh", "Rh", "Rh", "Rh", "Rh", "Rh", "Rh", "Rh", "Rh", "Rh", "Rh", "Rh", "Rh", "Rh", "Rh", "Rh", "Rh"], "cartesian_positions_angstrom": [[-7.067, -5.526, -14.966], [-4.447, -0.638, -14.947], [-5.74, -7.841, -14.968], [-7.082, -10.252, -14.946], [-8.412, -7.896, -14.941], [-3.074, -7.912, -14.943], [-9.711, -10.288, -14.96], [-9.781, -5.487, -14.892], [-4.392, -5.478, -14.904], [-7.056, -0.602, -14.904], [-4.376, -10.271, -14.913], [-8.461, -3.101, -14.769], [-5.762, -3.056, -14.781], [-1.745, -0.609, -14.764], [-3.105, -3.054, -14.733], [-8.239, -1.481, -13.013], [-7.41, -4.313, -12.91], [-3.398, -1.439, -12.886], [-5.705, -10.83, -12.826], [-4.43, -8.684, -12.784], [-9.77, -8.805, -12.765], [-3.11, -6.461, -12.729], [-7.065, -8.644, -12.748], [-8.492, -6.424, -12.664], [-10.815, -11.044, -12.742], [-5.789, -6.264, -12.671], [-4.486, -4.085, -12.67], [-8.243, -11.144, -12.579], [-5.872, -1.424, -12.422], [-1.894, -4.117, -12.413], [-1.699, -0.739, -11.258], [-6.374, -3.747, -10.829], [-8.073, -9.534, -10.765], [-3.644, -2.613, -10.769], [-3.262, -9.233, -10.643], [-4.51, -7.035, -10.462], [-8.722, -2.901, -10.519], [-2.634, -5.424, -10.443], [-7.059, -6.438, -10.43], [-9.452, -7.518, -10.396], [-5.686, -9.88, -10.316], [-11.287, -11.718, -10.252], [-5.694, -1.578, -10.042], [-8.059, -11.76, -9.662], [-5.628, -11.849, -9.034], [-2.323, -3.713, -8.641], [-5.807, -8.137, -8.628], [-6.294, -4.593, -8.565], [-9.991, -10.846, -8.408], [-9.873, -8.307, -8.208], [-8.203, -4.032, -7.18], [-3.978, 0.004, -7.193], [-4.28, -4.047, -7.167], [-11.942, -11.979, -7.132], [-3.976, -8.012, -7.004], [-7.77, -8.048, -7.025], [-8.039, -6.006, -5.677], [-8.027, -2.008, -5.761], [-4.009, -5.984, -5.665], [-4.054, -2.007, -5.755], [-7.94, -10.081, -5.661], [-4.031, -10.035, -5.639], [-6.015, -10.024, -4.253], [-6.015, -6.015, -4.253], [-10.024, -10.024, -4.253], [-10.024, -6.015, -4.253], [-2.005, -2.005, -4.253], [-6.015, -2.005, -4.253], [-6.015, -8.019, -2.835], [-6.015, -4.01, -2.835], [-10.024, -8.019, -2.835], [-2.005, -4.01, -2.835], [-2.005, 0.0, -2.835], [-6.015, 0.0, -2.835], [-4.01, -12.029, -1.418], [-4.01, -8.019, -1.418], [-8.019, -12.029, -1.418], [-8.019, -8.019, -1.418], [-8.019, -4.01, -1.418], [-4.01, -4.01, -1.418], [-4.01, -10.024, 0.0], [-4.01, -6.015, 0.0], [-8.019, -10.024, 0.0], [-8.019, -6.015, 0.0], [-8.019, -2.005, 0.0], [-4.01, -2.005, 0.0], [-6.015, -2.005, 1.418], [-10.024, -10.024, 1.418], [-2.005, -2.005, 1.418], [-6.015, -10.024, 1.418], [-6.015, -6.015, 1.418], [-2.005, -6.015, 1.418], [-10.024, -12.029, 2.835], [-10.024, -8.019, 2.835], [-6.015, -12.029, 2.835], [-6.015, -8.019, 2.835], [-6.015, -4.01, 2.835], [-2.005, -4.01, 2.835], [-4.01, -4.01, 4.253], [-8.019, -12.029, 4.253], [-8.019, -4.01, 4.253], [-4.01, -12.029, 4.253], [-4.01, -8.019, 4.253], [-8.019, -8.019, 4.253], [-4.007, -1.979, 5.707], [-8.141, -10.031, 5.664], [-8.042, -1.986, 5.722], [-4.07, -10.025, 5.643], [-4.026, -6.04, 5.687], [-7.978, -6.023, 5.628], [-6.099, -10.08, 6.97], [-1.959, -5.89, 7.011], [-10.166, -9.947, 7.135], [-6.024, -2.042, 7.144], [-6.051, -6.009, 7.154], [-2.041, -2.03, 7.21], [-5.41, -4.045, 8.416], [-6.404, -8.152, 8.405], [-1.444, -4.038, 8.475], [-10.006, -7.863, 8.521], [-6.065, -11.911, 8.545], [-9.973, -11.95, 8.667], [-8.196, -8.467, 10.033], [-4.767, -8.36, 10.118], [-4.226, -11.53, 10.109], [-7.854, -11.07, 10.126], [-10.248, -9.792, 10.399], [-2.558, -4.787, 10.464], [-6.103, -3.864, 10.666], [-3.737, -2.018, 10.672], [-8.541, -2.169, 10.69], [-6.177, -1.226, 10.854], [-2.74, -7.264, 10.859], [-7.512, -6.264, 10.852], [-4.081, -9.8, 12.028], [-3.538, -0.347, 12.368], [-2.148, -2.859, 12.417], [-0.544, -0.478, 12.464], [-9.021, -10.001, 12.502], [-8.931, -5.399, 12.514], [-7.207, -7.917, 12.627], [-4.698, -7.439, 12.725], [-6.171, -5.334, 12.657], [-7.499, -3.001, 12.651], [-4.817, -2.898, 12.656], [-3.542, -5.182, 12.67], [-6.356, -10.26, 12.758], [-6.109, -0.148, 12.94], [-9.784, -7.699, 12.984], [-3.435, -8.497, 14.712], [-4.786, -10.862, 14.755], [-2.099, -1.261, 14.745], [-8.813, -3.705, 14.792], [-4.79, -1.272, 14.806], [-3.457, -3.642, 14.823], [-7.456, -10.91, 14.846], [-7.471, -1.298, 14.83], [-2.152, -6.05, 14.866], [-7.466, -6.101, 14.875], [-4.813, -6.059, 14.9], [-10.15, -10.832, 14.921], [-6.14, -3.709, 14.888], [-6.077, -8.482, 14.957], [-8.728, -8.534, 14.956], [-8.806, -6.891, 17.028], [-3.449, -6.931, 17.01], [-10.117, -9.285, 17.08], [-6.126, -6.884, 17.04], [-4.75, -9.347, 17.042], [-11.466, -11.724, 17.018], [-7.413, -9.348, 17.094], [-6.105, -11.727, 16.962], [-8.81, -2.089, 16.985], [-8.803, -11.725, 17.032], [-3.432, -2.068, 16.998], [-2.117, -4.461, 17.027], [-6.118, -2.073, 16.988], [-4.774, -4.46, 17.04], [-7.482, -4.503, 17.01], [-10.124, -7.715, 19.204], [-4.795, -7.742, 19.19], [-11.458, -10.162, 19.227], [-7.454, -7.733, 19.22], [-6.104, -10.16, 19.234], [-0.782, -0.508, 19.201], [-8.794, -10.135, 19.224], [-3.453, -0.486, 19.198], [-2.108, -2.895, 19.173], [-6.127, -0.507, 19.209], [-4.784, -2.893, 19.18], [-3.448, -5.322, 19.192], [-7.458, -2.894, 19.173], [-6.115, -5.307, 19.187], [-8.784, -5.326, 19.193], [-3.444, -8.529, 21.324], [-6.115, -8.548, 21.401], [-4.795, -10.974, 21.409], [-8.792, -8.536, 21.397], [-7.461, -10.946, 21.406], [-2.119, -1.33, 21.374], [-10.126, -10.966, 21.43], [-4.776, -1.314, 21.406], [-3.444, -3.705, 21.369], [-7.448, -1.297, 21.403], [-6.105, -3.719, 21.345], [-4.763, -6.14, 21.347], [-8.794, -3.743, 21.333], [-7.446, -6.132, 21.368], [-10.121, -6.106, 21.337]]}, "structure_relaxed_in_r2scan": {"lattice_angstrom": [[-8.019, 0.0, 0.0], [-4.01, -12.029, 0.0], [-1.684, 3.3, 38.491]], "species": ["Rh", "Rh", "Rh", "Rh", "Rh", "Rh", "Rh", "Rh", "Rh", "Rh", "Rh", "Rh", "Rh", "Rh", "Rh", "As", "As", "As", "Ga", "Rh", "Rh", "Rh", "Rh", "Rh", "Ga", "Rh", "Ga", "Rh", "Rh", "Rh", "Rh", "Rh", "As", "Rh", "Ga", "Rh", "Ga", "As", "Ga", "Rh", "Rh", "Rh", "As", "Rh", "As", "As", "As", "As", "As", "As", "Ga", "Ga", "Ga", "Ga", "Ga", "Ga", "As", "As", "As", "As", "As", "As", "Ga", "Ga", "Ga", "Ga", "Ga", "Ga", "As", "As", "As", "As", "As", "As", "Ga", "Ga", "Ga", "Ga", "Ga", "Ga", "As", "As", "As", "As", "As", "As", "Ga", "Ga", "Ga", "Ga", "Ga", "Ga", "As", "As", "As", "As", "As", "As", "Ga", "Ga", "Ga", "Ga", "Ga", "Ga", "As", "As", "As", "As", "As", "As", "Ga", "Ga", "Ga", "Ga", "Ga", "Ga", "As", "As", "As", "As", "As", "As", "Rh", "Ga", "Ga", "Ga", "Ga", "Ga", "Ga", "As", "As", "Rh", "Rh", "As", "Rh", "Rh", "Rh", "Rh", "Rh", "Rh", "Rh", "Ga", "Rh", "Rh", "Rh", "Rh", "As", "As", "As", "Rh", "Rh", "Rh", "Rh", "Rh", "Rh", "Rh", "Rh", "Rh", "Rh", "Rh", "Rh", "Rh", "Rh", "Rh", "Rh", "Rh", "Rh", "Rh", "Rh", "Rh", "Rh", "Rh", "Rh", "Rh", "Rh", "Rh", "Rh", "Rh", "Rh", "Rh", "Rh", "Rh", "Rh", "Rh", "Rh", "Rh", "Rh", "Rh", "Rh", "Rh", "Rh", "Rh", "Rh", "Rh", "Rh", "Rh", "Rh", "Rh", "Rh", "Rh", "Rh", "Rh", "Rh", "Rh", "Rh", "Rh", "Rh", "Rh", "Rh"], "cartesian_positions_angstrom": [[-7.096, -5.536, -14.966], [-4.491, -0.638, -14.928], [-5.764, -7.865, -14.989], [-7.114, -10.27, -14.96], [-8.434, -7.919, -14.953], [-3.099, -7.906, -14.94], [-9.741, -10.29, -14.99], [-9.796, -5.493, -14.894], [-4.418, -5.493, -14.913], [-7.114, -0.618, -14.971], [-4.413, -10.264, -14.945], [-8.501, -3.09, -14.838], [-5.807, -3.061, -14.788], [-1.78, -0.609, -14.852], [-3.134, -3.051, -14.755], [-8.406, -1.494, -13.047], [-7.301, -4.267, -12.938], [-3.535, -1.537, -12.848], [-5.742, -10.843, -12.863], [-4.434, -8.687, -12.789], [-9.741, -8.798, -12.787], [-3.067, -6.454, -12.695], [-7.049, -8.673, -12.768], [-8.447, -6.42, -12.683], [-10.87, -10.994, -12.831], [-5.777, -6.326, -12.689], [-4.41, -4.182, -12.718], [-8.256, -11.175, -12.535], [-6.018, -1.33, -12.581], [-1.734, -4.106, -12.433], [-1.836, -0.734, -11.266], [-6.372, -3.529, -10.831], [-8.129, -9.456, -10.811], [-3.54, -2.88, -10.764], [-3.306, -9.254, -10.661], [-4.547, -7.071, -10.455], [-8.733, -2.818, -10.428], [-2.711, -5.343, -10.422], [-7.089, -6.383, -10.428], [-9.566, -7.482, -10.438], [-5.756, -9.877, -10.305], [-11.386, -11.732, -10.348], [-5.487, -1.38, -10.24], [-7.959, -11.633, -9.592], [-5.536, -11.852, -9.01], [-2.196, -3.76, -8.523], [-5.795, -8.151, -8.611], [-6.232, -4.514, -8.639], [-10.047, -10.901, -8.466], [-9.914, -8.336, -8.232], [-8.096, -4.069, -7.149], [-4.001, 0.041, -7.165], [-4.242, -4.031, -7.182], [-11.952, -11.973, -7.085], [-3.978, -8.014, -6.995], [-7.793, -8.059, -7.07], [-8.026, -6.037, -5.673], [-8.008, -2.016, -5.739], [-4.016, -5.976, -5.669], [-4.051, -1.997, -5.75], [-7.957, -10.052, -5.645], [-4.03, -10.024, -5.608], [-6.015, -10.024, -4.253], [-6.015, -6.015, -4.253], [-10.024, -10.024, -4.253], [-10.024, -6.015, -4.253], [-2.005, -2.005, -4.253], [-6.015, -2.005, -4.253], [-6.015, -8.019, -2.835], [-6.015, -4.01, -2.835], [-10.024, -8.019, -2.835], [-2.005, -4.01, -2.835], [-2.005, 0.0, -2.835], [-6.015, 0.0, -2.835], [-4.01, -12.029, -1.418], [-4.01, -8.019, -1.418], [-8.019, -12.029, -1.418], [-8.019, -8.019, -1.418], [-8.019, -4.01, -1.418], [-4.01, -4.01, -1.418], [-4.01, -10.024, 0.0], [-4.01, -6.015, 0.0], [-8.019, -10.024, 0.0], [-8.019, -6.015, 0.0], [-8.019, -2.005, 0.0], [-4.01, -2.005, 0.0], [-6.015, -2.005, 1.418], [-10.024, -10.024, 1.418], [-2.005, -2.005, 1.418], [-6.015, -10.024, 1.418], [-6.015, -6.015, 1.418], [-2.005, -6.015, 1.418], [-10.024, -12.029, 2.835], [-10.024, -8.019, 2.835], [-6.015, -12.029, 2.835], [-6.015, -8.019, 2.835], [-6.015, -4.01, 2.835], [-2.005, -4.01, 2.835], [-4.01, -4.01, 4.253], [-8.019, -12.029, 4.253], [-8.019, -4.01, 4.253], [-4.01, -12.029, 4.253], [-4.01, -8.019, 4.253], [-8.019, -8.019, 4.253], [-4.007, -1.979, 5.699], [-8.12, -10.027, 5.663], [-8.041, -1.984, 5.726], [-4.054, -10.022, 5.636], [-4.02, -6.036, 5.681], [-7.964, -6.018, 5.626], [-6.074, -10.061, 6.982], [-1.948, -5.87, 6.996], [-10.143, -9.931, 7.126], [-6.016, -2.051, 7.155], [-6.033, -5.993, 7.16], [-2.046, -2.044, 7.211], [-5.348, -4.04, 8.42], [-6.36, -8.125, 8.422], [-1.393, -4.031, 8.479], [-9.952, -7.854, 8.476], [-6.054, -11.91, 8.544], [-9.938, -11.938, 8.653], [-8.176, -8.447, 10.026], [-4.743, -8.394, 10.142], [-4.216, -11.558, 10.139], [-7.838, -11.069, 10.139], [-10.233, -9.815, 10.376], [-2.539, -4.87, 10.428], [-6.081, -3.837, 10.66], [-3.765, -1.973, 10.679], [-8.581, -2.174, 10.714], [-6.258, -1.228, 10.837], [-2.694, -7.329, 10.851], [-7.524, -6.251, 10.858], [-4.061, -9.824, 12.032], [-3.534, -0.311, 12.392], [-2.17, -2.859, 12.453], [-0.582, -0.48, 12.505], [-9.021, -9.942, 12.489], [-8.923, -5.372, 12.54], [-7.163, -7.891, 12.616], [-4.675, -7.418, 12.735], [-6.171, -5.297, 12.655], [-7.535, -3.016, 12.652], [-4.824, -2.893, 12.642], [-3.543, -5.177, 12.635], [-6.338, -10.239, 12.787], [-6.094, -0.158, 12.946], [-9.808, -7.654, 13.037], [-3.449, -8.5, 14.73], [-4.783, -10.872, 14.771], [-2.113, -1.257, 14.754], [-8.826, -3.692, 14.806], [-4.807, -1.28, 14.817], [-3.474, -3.65, 14.82], [-7.463, -10.918, 14.844], [-7.48, -1.299, 14.847], [-2.158, -6.036, 14.872], [-7.469, -6.092, 14.877], [-4.83, -6.051, 14.884], [-10.158, -10.841, 14.896], [-6.148, -3.682, 14.868], [-6.083, -8.481, 14.944], [-8.733, -8.544, 14.946], [-8.814, -6.904, 17.044], [-3.462, -6.918, 17.024], [-10.127, -9.299, 17.076], [-6.136, -6.906, 17.054], [-4.765, -9.353, 17.055], [-11.472, -11.732, 17.025], [-7.431, -9.351, 17.095], [-6.12, -11.734, 16.982], [-8.816, -2.094, 17.0], [-8.806, -11.73, 17.038], [-3.448, -2.075, 17.012], [-2.127, -4.464, 17.035], [-6.124, -2.084, 17.011], [-4.78, -4.466, 17.044], [-7.488, -4.501, 17.02], [-10.147, -7.738, 19.208], [-4.805, -7.756, 19.204], [-11.458, -10.171, 19.226], [-7.474, -7.746, 19.215], [-6.11, -10.171, 19.234], [-0.784, -0.517, 19.209], [-8.799, -10.151, 19.236], [-3.454, -0.505, 19.204], [-2.113, -2.907, 19.184], [-6.124, -0.518, 19.224], [-4.791, -2.909, 19.2], [-3.46, -5.335, 19.194], [-7.463, -2.912, 19.181], [-6.126, -5.328, 19.185], [-8.799, -5.34, 19.19], [-3.462, -8.555, 21.348], [-6.143, -8.564, 21.385], [-4.806, -10.997, 21.405], [-8.818, -8.56, 21.392], [-7.475, -10.974, 21.393], [-2.121, -1.361, 21.384], [-10.142, -10.996, 21.439], [-4.782, -1.34, 21.428], [-3.444, -3.741, 21.386], [-7.454, -1.344, 21.397], [-6.114, -3.763, 21.353], [-4.78, -6.151, 21.354], [-8.798, -3.771, 21.344], [-7.465, -6.164, 21.357], [-10.131, -6.138, 21.327]]}}, {"contact_face": "(110)", "contact_strains_percent": [5.5, -0.5], "area_angstrom2": 64.3, "formula": "As35Ga32Rh62", "electron_barrier_eV": 0.71, "hole_barrier_eV": 0.52, "interface_energy_J_per_m2": 0.14, "rough_electron_barriers_at_the_semiconductors_upper_and_lower_faces_from_the_field_in_its_middle_eV": [0.92, 0.5], "k_mesh": [6, 2, 1], "largest_force_eV_per_angstrom": 0.067, "relaxation_settled": true, "thickest_mixed_layer_angstrom": 3.0, "contact_atoms": 62, "contact_atoms_over_3.6_angstrom_from_the_semiconductors": 26, "structure_from_the_learned_potential": {"lattice_angstrom": [[4.01, 4.01, 0.0], [-8.019, 8.019, 0.0], [-1.377, -2.183, 36.609]], "species": ["Rh", "Rh", "Rh", "Rh", "Rh", "Rh", "Rh", "Rh", "Rh", "Rh", "Rh", "Rh", "As", "As", "Ga", "Rh", "Ga", "Ga", "Ga", "Rh", "Rh", "Rh", "Rh", "Rh", "As", "Rh", "As", "As", "As", "As", "Ga", "Ga", "Ga", "Ga", "As", "As", "As", "As", "Ga", "Ga", "Ga", "Ga", "As", "As", "As", "As", "Ga", "Ga", "Ga", "Ga", "As", "As", "As", "As", "Ga", "Ga", "Ga", "Ga", "As", "As", "As", "As", "Ga", "Ga", "Ga", "Ga", "As", "As", "As", "As", "Ga", "Ga", "Ga", "Ga", "As", "As", "As", "As", "Ga", "Ga", "Rh", "Ga", "Rh", "Rh", "Ga", "As", "As", "Rh", "Rh", "Rh", "Rh", "As", "As", "Rh", "Rh", "Rh", "Rh", "Rh", "Rh", "Rh", "Rh", "Rh", "Rh", "Rh", "Rh", "Rh", "Rh", "Rh", "Rh", "Rh", "Rh", "Rh", "Rh", "Rh", "Rh", "Rh", "Rh", "Rh", "Rh", "Rh", "Rh", "Rh", "Rh", "Rh", "Rh", "Rh", "Rh", "Rh", "Rh"], "cartesian_positions_angstrom": [[-4.133, 9.507, -14.797], [-3.485, 4.843, -14.75], [-1.48, 6.874, -14.818], [-0.837, 2.164, -14.714], [1.143, 4.126, -14.741], [-6.179, 7.524, -14.736], [-1.773, 9.258, -13.462], [1.489, 1.804, -13.371], [-3.776, 7.146, -13.35], [0.844, 6.53, -13.29], [3.454, 3.783, -13.234], [-1.228, 4.51, -13.121], [-1.465, 6.872, -12.434], [1.253, 4.336, -12.323], [-4.216, 9.367, -12.274], [-6.137, 7.497, -11.966], [-0.075, 1.438, -11.467], [-3.139, 4.1, -11.397], [-4.093, 6.515, -10.849], [-1.732, 8.716, -10.818], [-0.096, 3.685, -10.522], [1.716, 5.883, -10.42], [2.22, 2.171, -10.399], [-1.736, 5.866, -10.246], [-3.275, 10.587, -10.056], [-3.999, 8.42, -9.245], [1.89, 4.07, -8.798], [-6.312, 8.502, -8.757], [-1.984, 3.85, -8.756], [-1.78, 7.646, -8.667], [-0.03, 3.967, -7.216], [3.81, 4.124, -7.141], [-3.876, 3.929, -7.134], [-3.958, 7.978, -6.934], [-0.014, 2.045, -5.677], [0.008, 5.951, -5.71], [-4.01, 5.938, -5.678], [-4.002, 10.079, -5.706], [-6.015, 6.015, -4.253], [2.005, 2.005, -4.253], [2.005, 6.015, -4.253], [-2.005, 6.015, -4.253], [-6.015, 8.019, -2.835], [2.005, 4.01, -2.835], [-2.005, 4.01, -2.835], [-2.005, 8.019, -2.835], [-4.01, 4.01, -1.418], [-4.01, 8.019, -1.418], [4.01, 4.01, -1.418], [0.0, 4.01, -1.418], [-4.01, 6.015, 0.0], [-4.01, 10.024, 0.0], [0.0, 2.005, 0.0], [0.0, 6.015, 0.0], [2.005, 6.015, 1.418], [-2.005, 6.015, 1.418], [-6.015, 6.015, 1.418], [2.005, 2.005, 1.418], [-2.005, 4.01, 2.835], [-2.005, 8.019, 2.835], [-6.015, 8.019, 2.835], [2.005, 4.01, 2.835], [4.01, 4.01, 4.253], [0.0, 4.01, 4.253], [0.0, 8.019, 4.253], [-4.01, 8.019, 4.253], [0.048, 2.031, 5.616], [0.036, 5.996, 5.748], [-4.073, 6.028, 5.676], [-4.029, 9.997, 5.658], [-2.081, 5.992, 7.085], [2.004, 2.034, 7.103], [2.162, 5.96, 7.126], [-6.083, 6.087, 7.133], [-1.923, 3.981, 8.502], [-6.692, 8.11, 8.498], [-2.093, 8.028, 8.457], [2.664, 3.949, 8.589], [-0.055, 4.761, 9.87], [-3.794, 8.422, 10.13], [-2.667, 2.802, 10.621], [-1.106, 7.385, 10.665], [-6.085, 8.621, 10.788], [1.922, 3.878, 10.913], [-0.277, 1.822, 11.212], [-2.529, 10.355, 11.291], [-2.762, 5.0, 11.59], [-3.142, 7.213, 12.276], [-0.676, 4.062, 12.377], [-5.053, 5.016, 12.544], [-3.893, 11.736, 12.643], [-5.547, 9.924, 12.722], [1.005, 5.829, 12.756], [-5.514, 7.376, 13.851], [-0.921, 6.678, 13.889], [1.748, 3.902, 13.871], [-3.467, 9.344, 13.903], [-0.237, 1.956, 13.971], [-2.84, 4.699, 13.996], [-3.235, 7.037, 15.219], [-1.146, 8.997, 15.246], [-3.871, 11.688, 15.259], [-0.545, 4.318, 15.244], [1.464, 6.36, 15.238], [-5.898, 9.614, 15.27], [-3.553, 9.324, 16.565], [-0.857, 6.672, 16.571], [1.815, 3.992, 16.583], [-5.564, 7.304, 16.549], [-2.854, 4.663, 16.619], [-0.206, 1.992, 16.585], [-3.216, 6.999, 17.868], [-0.522, 4.324, 17.896], [-5.879, 9.678, 17.93], [-1.208, 8.995, 17.892], [1.478, 6.325, 17.931], [-3.877, 11.68, 17.9], [-2.873, 4.651, 19.198], [-0.189, 1.993, 19.212], [-5.553, 7.329, 19.184], [-0.869, 6.66, 19.212], [1.816, 3.99, 19.241], [-3.55, 9.348, 19.217], [1.457, 6.303, 20.614], [-3.864, 11.668, 20.582], [-1.199, 9.0, 20.533], [-0.501, 4.335, 20.575], [-5.885, 9.668, 20.597], [-3.196, 7.02, 20.518]]}, "structure_relaxed_in_r2scan": {"lattice_angstrom": [[4.01, 4.01, 0.0], [-8.019, 8.019, 0.0], [-1.535, -2.296, 36.537]], "species": ["Rh", "Rh", "Rh", "Rh", "Rh", "Rh", "Rh", "Rh", "Rh", "Rh", "Rh", "Rh", "As", "As", "Ga", "Rh", "Ga", "Ga", "Ga", "Rh", "Rh", "Rh", "Rh", "Rh", "As", "Rh", "As", "As", "As", "As", "Ga", "Ga", "Ga", "Ga", "As", "As", "As", "As", "Ga", "Ga", "Ga", "Ga", "As", "As", "As", "As", "Ga", "Ga", "Ga", "Ga", "As", "As", "As", "As", "Ga", "Ga", "Ga", "Ga", "As", "As", "As", "As", "Ga", "Ga", "Ga", "Ga", "As", "As", "As", "As", "Ga", "Ga", "Ga", "Ga", "As", "As", "As", "As", "Ga", "Ga", "Rh", "Ga", "Rh", "Rh", "Ga", "As", "As", "Rh", "Rh", "Rh", "Rh", "As", "As", "Rh", "Rh", "Rh", "Rh", "Rh", "Rh", "Rh", "Rh", "Rh", "Rh", "Rh", "Rh", "Rh", "Rh", "Rh", "Rh", "Rh", "Rh", "Rh", "Rh", "Rh", "Rh", "Rh", "Rh", "Rh", "Rh", "Rh", "Rh", "Rh", "Rh", "Rh", "Rh", "Rh", "Rh", "Rh", "Rh"], "cartesian_positions_angstrom": [[-4.007, 9.649, -14.758], [-3.355, 4.97, -14.706], [-1.355, 7.047, -14.783], [-0.697, 2.267, -14.718], [1.333, 4.258, -14.776], [-6.013, 7.694, -14.653], [-1.608, 9.413, -13.425], [1.546, 2.005, -13.224], [-3.597, 7.284, -13.252], [0.967, 6.61, -13.367], [3.645, 3.949, -13.326], [-0.977, 4.661, -13.346], [-1.219, 6.941, -12.368], [1.42, 4.395, -12.332], [-4.254, 9.469, -12.254], [-6.13, 7.569, -11.83], [0.006, 1.366, -11.294], [-2.429, 3.939, -11.514], [-4.148, 6.165, -11.056], [-2.046, 8.676, -10.897], [-0.055, 3.737, -10.611], [1.768, 5.812, -10.276], [2.131, 2.032, -10.115], [-1.824, 5.927, -10.206], [-3.453, 10.505, -9.966], [-4.153, 8.07, -9.409], [1.842, 3.996, -8.662], [-6.372, 8.269, -8.604], [-1.943, 3.882, -8.742], [-1.847, 7.721, -8.648], [-0.068, 3.988, -7.141], [3.744, 4.071, -7.047], [-3.878, 3.953, -7.151], [-3.936, 7.992, -7.014], [-0.021, 2.034, -5.648], [-0.002, 5.991, -5.693], [-4.008, 5.966, -5.694], [-4.022, 10.04, -5.688], [-6.015, 6.015, -4.253], [2.005, 2.005, -4.253], [2.005, 6.015, -4.253], [-2.005, 6.015, -4.253], [-6.015, 8.019, -2.835], [2.005, 4.01, -2.835], [-2.005, 4.01, -2.835], [-2.005, 8.019, -2.835], [-4.01, 4.01, -1.418], [-4.01, 8.019, -1.418], [4.01, 4.01, -1.418], [0.0, 4.01, -1.418], [-4.01, 6.015, 0.0], [-4.01, 10.024, 0.0], [0.0, 2.005, 0.0], [0.0, 6.015, 0.0], [2.005, 6.015, 1.418], [-2.005, 6.015, 1.418], [-6.015, 6.015, 1.418], [2.005, 2.005, 1.418], [-2.005, 4.01, 2.835], [-2.005, 8.019, 2.835], [-6.015, 8.019, 2.835], [2.005, 4.01, 2.835], [4.01, 4.01, 4.253], [0.0, 4.01, 4.253], [0.0, 8.019, 4.253], [-4.01, 8.019, 4.253], [0.059, 2.02, 5.611], [0.037, 5.992, 5.746], [-4.063, 6.03, 5.675], [-4.024, 9.999, 5.654], [-2.075, 5.959, 7.087], [2.011, 2.028, 7.117], [2.165, 5.927, 7.122], [-6.074, 6.109, 7.126], [-1.858, 3.947, 8.495], [-6.693, 8.111, 8.521], [-2.061, 8.022, 8.417], [2.671, 3.93, 8.609], [-0.0, 4.743, 9.863], [-3.826, 8.342, 10.019], [-2.638, 2.811, 10.645], [-1.079, 7.413, 10.668], [-6.059, 8.506, 10.837], [1.936, 3.847, 10.945], [-0.234, 1.822, 11.196], [-2.646, 10.252, 11.248], [-2.795, 5.034, 11.575], [-3.178, 7.26, 12.202], [-0.678, 4.102, 12.341], [-5.059, 5.079, 12.531], [-3.917, 11.718, 12.638], [-5.573, 9.898, 12.76], [0.998, 5.892, 12.796], [-5.527, 7.453, 13.775], [-0.955, 6.722, 13.867], [1.736, 3.928, 13.84], [-3.42, 9.358, 13.896], [-0.255, 1.969, 13.918], [-2.825, 4.772, 13.974], [-3.274, 7.051, 15.211], [-1.126, 9.034, 15.238], [-3.899, 11.702, 15.234], [-0.556, 4.329, 15.195], [1.444, 6.39, 15.202], [-5.887, 9.646, 15.26], [-3.537, 9.351, 16.555], [-0.872, 6.688, 16.55], [1.8, 4.013, 16.567], [-5.591, 7.329, 16.516], [-2.86, 4.695, 16.594], [-0.21, 2.012, 16.546], [-3.233, 7.035, 17.853], [-0.536, 4.352, 17.84], [-5.876, 9.702, 17.904], [-1.214, 9.007, 17.885], [1.462, 6.365, 17.899], [-3.886, 11.712, 17.873], [-2.879, 4.711, 19.166], [-0.191, 2.009, 19.14], [-5.569, 7.334, 19.134], [-0.892, 6.674, 19.169], [1.803, 4.024, 19.192], [-3.536, 9.386, 19.202], [1.448, 6.332, 20.54], [-3.867, 11.692, 20.536], [-1.212, 9.008, 20.524], [-0.53, 4.344, 20.497], [-5.88, 9.682, 20.51], [-3.22, 7.056, 20.489]]}}], "notes_on_the_results": {"notes": ["in cells 1, 2, 3 and 4 the two interfaces together are rich in the semiconductor's anions, as the search could choose among a face's endings and add atoms; a real contact with fewer to draw on could have another barrier", "the chemical potentials given are in the middle of the range that the two crystals allow; the search could add or remove atoms at those, as if from a reservoir, and the interface energy includes what that gained; had the two crystals been their only source, with pure elements left over, the same cells would give about 0.4 J/m², or less if those elements reacted in turn", "in all of its cells the two crystals have mixed, so the interface isn't abrupt: the barrier there is that of the mixed layer found, and not of the contact's own crystal and face, and the interface energy includes the heat of that reaction, as far as this thin cell and short search let it go", "the calculated gap is 0.2 to 0.4 eV narrower than the measured one"]}, "run_times": ["structure search with the learned potential PET-MAD, 6 runs (129 to 209 atoms): 453 to 1,048 s each on 16 vCPUs (AMD EPYC, Intel Xeon).", "r²SCAN relaxation in our DFT code, 3 runs (129 to 130 atoms): 233 to 287 s each on 16 vCPUs (AMD EPYC).", "r²SCAN single point in our DFT code (129 atoms): 1,366 s on 16 vCPUs (AMD EPYC).", "r²SCAN single point in our DFT code, 2 runs (129 to 130 atoms): 219 to 305 s each on 16 vCPUs (AMD EPYC, Intel Xeon).", "r²SCAN relaxation in our DFT code (209 atoms): 669 s on 60 vCPUs (AMD EPYC).", "r²SCAN single point in our DFT code (209 atoms): 239 s on 60 vCPUs (AMD EPYC)."]}